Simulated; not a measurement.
{"formula": "Ca3Cu2Ge2P4", "space_group": "P-3m1", "property": "plasma frequency and Fermi velocity", "method": {"name": "r²SCAN+rVV10", "program": "The DFT code and BoltzTraP2 26.3.1", "known_error": "In our tests on 28 metals, its plasma frequencies missed the measured ones by 13% in the median and were mostly too high, most of all in the magnets Fe and FeSn, at 1.7 and 2.6 times the measured."}, "notes": ["BoltzTraP2 interpolated the bands from 724 irreducible k-points. The sums over the Fermi surface are at 300 K, without spin–orbit coupling. The plasma frequency is Drude's, unscreened. All electrons are taken to have one mean free path λ, which isn't calculated. Correlations that make electrons heavier are left out."], "caution": "Some of these results are doubtful; see the notes after them.", "values": {"plasma_frequency_eV": 1.05, "rms_fermi_velocity_1e5_m_per_s": 3.02, "resistivity_times_mean_free_path_1e-16_ohm_m2": 147, "lowest_plasma_frequency_eV": 0.55, "highest_plasma_frequency_eV": 1.23, "resistivity_times_mean_free_path_along_best_axis_1e-16_ohm_m2": 114, "resistivity_times_mean_free_path_along_worst_axis_1e-16_ohm_m2": 354}, "structure": {"cell": {"a": 3.91, "c": 16.869}, "sites": [["Ca", "1a", 0, 0, 0], ["Ca", "2c", 0, 0, 0.236], ["Cu", "2d", "1/3", "2/3", 0.1189], ["Ge", "2d", "1/3", "2/3", 0.5839], ["P", "2d", "1/3", "2/3", 0.3454], ["P", "2d", "1/3", "2/3", 0.8822]], "relaxed_in": "r²SCAN+rVV10", "starting_structure": "a calculated one from the Open Quantum Materials Database"}, "ground_state": {"method": "r²SCAN+rVV10", "program": "dft", "energy_above_hull_meV_per_atom": 90, "magnetic_order": "none"}, "notes_on_the_results": {"notes": ["The plasma frequency is 1.23 eV in the ab plane and 0.55 along c, with a root mean square of 1.05. On their own k-mesh, these sums have 0.094 states per eV and atom at the Fermi level.", "The resistivity times λ is 114 × 10⁻¹⁶ Ω m² in the ab plane and 354 along c, with a harmonic mean of 147.", "In this method it has few carriers, whose number rests on a slight overlap of the bands, so these figures are only rough."]}, "run_times": {"this_property": ["r²SCAN+rVV10 single point with band energies, 7 runs (11 atoms, 300 k-points): from 10 s (bands at 48 k-points) to 24 s (bands at 724 k-points) on 16 vCPUs (AMD EPYC), summing to 1.7 min.", "BoltzTraP2, band interpolation and Boltzmann transport, 4 runs (11 atoms, 7 bands): from 2 s (48 irreducible k-points) to 5 s (724 irreducible k-points) on 4 vCPUs (AMD EPYC), summing to 13 s.", "Together these used 28 vCPU-minutes."]}}